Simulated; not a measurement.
{"formula": "CoNbO4", "space_group": "C2/m", "property": "shifts of the vibrations at Γ with pressure", "method": {"name": "harmonic modes at Γ, from force constants by perturbation theory in r²SCAN+U, in cells with 2% less and more volume, with the shape and atoms relaxed", "program": "The DFT code, with our own scripts for the modes and their slopes", "known_error": "In our tests on 14 insulators without moments, half of 62 measured slopes, all under 10 cm⁻¹ per GPa, were met within 0.4, and nine in ten within 1.1."}, "notes": ["A Grüneisen parameter is −d ln ν/d ln V, and a slope is that times the frequency over the bulk modulus, both at zero pressure and 0 K.", "In our tests, two codes' Grüneisen parameters differed by up to 0.15 for lines above 170 cm⁻¹, and mostly by up to 0.4 for those from 90 to 150, and none under 90 was compared. For a line near 90 cm⁻¹ that pressure softens fast, they were −5.9 and −4.4.", "Polar modes are taken at their transverse frequencies.", "The cell's angles change too, so the axes' changes needn't add up to the volume's.", "The remaining notes are on the crystal's structure and ground state.", "In a compound of low-spin Fe, Co or Ni without moments, the gap in r²SCAN+U can be too wide as well as too narrow."], "structure": {"cell": {"a": 12.075, "b": 3.803, "c": 6.456, "beta": 107.86}, "sites": [["Co", "4i", 0.2052, 0, 0.3283], ["Nb", "4i", 0.1049, 0, 0.7365], ["O", "4i", 0.0569, 0, 0.3625], ["O", "4i", 0.1438, 0, 0.026], ["O", "4i", 0.2639, 0, 0.6395], ["O", "4i", 0.3587, 0, 0.3025]], "relaxed_in": "r²SCAN+U (U = 2.3 eV on Co)", "starting_structure": "a measured one from the Crystallography Open Database"}, "values": {"highest_mode_slope_cm-1_per_GPa": 5.8, "highest_mode_gruneisen_parameter": 1.19, "least_gruneisen_parameter_of_modes_from_50_cm-1": -1.4, "modes": [{"frequency_cm-1": 123, "symmetry": "Bg", "allowed_in": "Raman", "gruneisen_parameter": 0.2, "slope_cm-1_per_GPa": 0.1, "kinetic_energy_and_motion": "Nb 89%"}, {"frequency_cm-1": 169, "symmetry": "Ag", "allowed_in": "Raman", "gruneisen_parameter": -1.4, "slope_cm-1_per_GPa": -1.2, "kinetic_energy_and_motion": "O 75%, Co 17%"}, {"frequency_cm-1": 182, "symmetry": "Ag", "allowed_in": "Raman", "gruneisen_parameter": 0.36, "slope_cm-1_per_GPa": 0.3, "kinetic_energy_and_motion": "Nb 71%, O 17%"}, {"frequency_cm-1": 193, "symmetry": "Au", "allowed_in": "infrared", "gruneisen_parameter": 0.51, "slope_cm-1_per_GPa": 0.5, "kinetic_energy_and_motion": "Nb 50%, Co 39%"}, {"frequency_cm-1": 211, "symmetry": "Bg", "allowed_in": "Raman", "gruneisen_parameter": 0.23, "slope_cm-1_per_GPa": 0.2, "kinetic_energy_and_motion": "O 65%, Co 35%"}, {"frequency_cm-1": 234, "symmetry": "Ag", "allowed_in": "Raman", "gruneisen_parameter": 0.91, "slope_cm-1_per_GPa": 1.1, "kinetic_energy_and_motion": "Nb 58%, O 27%"}, {"frequency_cm-1": 268, "symmetry": "Bu", "allowed_in": "infrared", "gruneisen_parameter": -0.1, "slope_cm-1_per_GPa": -0.1, "kinetic_energy_and_motion": "O 60%, Nb 28%"}, {"frequency_cm-1": 287, "symmetry": "Au", "allowed_in": "infrared", "gruneisen_parameter": -0.28, "slope_cm-1_per_GPa": -0.4, "kinetic_energy_and_motion": "O 99%"}, {"frequency_cm-1": 297, "symmetry": "Bg", "allowed_in": "Raman", "gruneisen_parameter": -0.36, "slope_cm-1_per_GPa": -0.6, "kinetic_energy_and_motion": "O 93%"}, {"frequency_cm-1": 313, "symmetry": "Bu", "allowed_in": "infrared", "gruneisen_parameter": 1.23, "slope_cm-1_per_GPa": 2.0, "kinetic_energy_and_motion": "O 54%, Co 32%"}, {"frequency_cm-1": 321, "symmetry": "Au", "allowed_in": "infrared", "gruneisen_parameter": -0.03, "slope_cm-1_per_GPa": -0.1, "kinetic_energy_and_motion": "O 89%"}, {"frequency_cm-1": 324, "symmetry": "Ag", "allowed_in": "Raman", "gruneisen_parameter": 1.07, "slope_cm-1_per_GPa": 1.8, "kinetic_energy_and_motion": "O 55%, Co 35%"}, {"frequency_cm-1": 330, "symmetry": "Bu", "allowed_in": "infrared", "gruneisen_parameter": -0.08, "slope_cm-1_per_GPa": -0.1, "kinetic_energy_and_motion": "O 79%"}, {"frequency_cm-1": 343, "symmetry": "Bg", "allowed_in": "Raman", "gruneisen_parameter": 0.76, "slope_cm-1_per_GPa": 1.4, "kinetic_energy_and_motion": "Co 49%, O 47%"}, {"frequency_cm-1": 364, "symmetry": "Bu", "allowed_in": "infrared", "gruneisen_parameter": 1.82, "slope_cm-1_per_GPa": 3.4, "kinetic_energy_and_motion": "O 71%, Co 16%"}, {"frequency_cm-1": 381, "symmetry": "Bu", "allowed_in": "infrared", "gruneisen_parameter": 0.82, "slope_cm-1_per_GPa": 1.6, "kinetic_energy_and_motion": "O 48%, Nb 33%, Co 19%"}, {"frequency_cm-1": 383, "symmetry": "Ag", "allowed_in": "Raman", "gruneisen_parameter": 0.89, "slope_cm-1_per_GPa": 1.8, "kinetic_energy_and_motion": "O 56%, Co 39%"}, {"frequency_cm-1": 422, "symmetry": "Ag", "allowed_in": "Raman", "gruneisen_parameter": 0.77, "slope_cm-1_per_GPa": 1.7, "kinetic_energy_and_motion": "Co 41%, O 37%, Nb 22%"}, {"frequency_cm-1": 465, "symmetry": "Ag", "allowed_in": "Raman", "gruneisen_parameter": 1.11, "slope_cm-1_per_GPa": 2.7, "kinetic_energy_and_motion": "O 73%, Co 23%"}, {"frequency_cm-1": 507, "symmetry": "Ag", "allowed_in": "Raman", "gruneisen_parameter": 0.77, "slope_cm-1_per_GPa": 2.0, "kinetic_energy_and_motion": "O 96%"}, {"frequency_cm-1": 516, "symmetry": "Au", "allowed_in": "infrared", "gruneisen_parameter": 2.97, "slope_cm-1_per_GPa": 8.0, "kinetic_energy_and_motion": "O 74%, Co 23%; stretches Co–O"}, {"frequency_cm-1": 520, "symmetry": "Bu", "allowed_in": "infrared", "gruneisen_parameter": 1.1, "slope_cm-1_per_GPa": 3.0, "kinetic_energy_and_motion": "O 86%; stretches Co–O"}, {"frequency_cm-1": 530, "symmetry": "Ag", "allowed_in": "Raman", "gruneisen_parameter": 0.69, "slope_cm-1_per_GPa": 1.9, "kinetic_energy_and_motion": "O 98%; stretches Co–O"}, {"frequency_cm-1": 533, "symmetry": "Ag", "allowed_in": "Raman", "gruneisen_parameter": 1.08, "slope_cm-1_per_GPa": 3.0, "kinetic_energy_and_motion": "O 83%; stretches Co–O"}, {"frequency_cm-1": 539, "symmetry": "Bu", "allowed_in": "infrared", "gruneisen_parameter": 0.71, "slope_cm-1_per_GPa": 2.0, "kinetic_energy_and_motion": "O 82%, Co 17%"}, {"frequency_cm-1": 545, "symmetry": "Bg", "allowed_in": "Raman", "gruneisen_parameter": 2.55, "slope_cm-1_per_GPa": 7.2, "kinetic_energy_and_motion": "O 88%; stretches Co–O"}, {"frequency_cm-1": 580, "symmetry": "Bu", "allowed_in": "infrared", "gruneisen_parameter": 0.91, "slope_cm-1_per_GPa": 2.7, "kinetic_energy_and_motion": "O 74%, Co 25%; stretches Co–O"}, {"frequency_cm-1": 637, "symmetry": "Au", "allowed_in": "infrared", "gruneisen_parameter": 1.93, "slope_cm-1_per_GPa": 6.4, "kinetic_energy_and_motion": "O 96%; stretches Nb–O"}, {"frequency_cm-1": 651, "symmetry": "Bg", "allowed_in": "Raman", "gruneisen_parameter": 1.72, "slope_cm-1_per_GPa": 5.8, "kinetic_energy_and_motion": "O 98%; stretches Nb–O"}, {"frequency_cm-1": 799, "symmetry": "Bu", "allowed_in": "infrared", "gruneisen_parameter": 1.55, "slope_cm-1_per_GPa": 6.5, "kinetic_energy_and_motion": "O 93%; stretches Nb–O and Co–O"}, {"frequency_cm-1": 814, "symmetry": "Ag", "allowed_in": "Raman", "gruneisen_parameter": 1.62, "slope_cm-1_per_GPa": 6.9, "kinetic_energy_and_motion": "O 92%; stretches Nb–O and Co–O"}, {"frequency_cm-1": 926, "symmetry": "Bu", "allowed_in": "infrared", "gruneisen_parameter": 1.18, "slope_cm-1_per_GPa": 5.7, "kinetic_energy_and_motion": "O 94%; stretches Nb–O and Co–O"}, {"frequency_cm-1": 932, "symmetry": "Ag", "allowed_in": "Raman", "gruneisen_parameter": 1.19, "slope_cm-1_per_GPa": 5.8, "kinetic_energy_and_motion": "O 92%; stretches Nb–O and Co–O"}], "bulk_modulus_GPa": 193, "percent_change_of_axes_for_1_percent_of_volume": {"a": 0.36, "b": 0.32, "c": 0.33}}, "ground_state": {"method": "r²SCAN+U", "program": "dft", "energy_above_hull_meV_per_atom": 48, "magnetic_order": "none"}, "notes_on_the_results": {"notes": ["A separate calculation of its harmonic spectrum, by frozen waves, found no imaginary mode at its own wavevectors."]}, "run_times": {"this_property": ["r²SCAN+U relaxation in a fixed cell, 7 runs (12 atoms, 270 k-points): from 13 s (3 steps) to 22 s (5 steps) on 16 vCPUs (AMD EPYC), summing to 1.9 min.", "r²SCAN+U DFPT Γ-point phonons with their ground state, 3 runs (12 atoms, 120 k-points): 22 to 28 s each on 16 vCPUs (AMD EPYC), summing to 77 s.", "Together these used 51 vCPU-minutes."]}}